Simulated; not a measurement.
{"formula": "LaYO2Br2", "space_group": "P4mm", "property": "Bader charges", "method": {"name": "r²SCAN+rVV10, with Bader's analysis of the density", "program": "our DFT code", "known_error": "In our tests on over 100 crystals, our DFT code's and VASP's mean charges of an element differed by 0.01 e in the median, and by about 0.3 e at most, in perchlorates, where our DFT code's match a calculation with all the electrons."}, "notes": ["A Bader charge is not an oxidation state: in a salt it's usually smaller, and in an alloy it also counts how the atoms share the space.", "Our own script averages the atoms' charges, and gives any maximum of the density on a bond between two like atoms of a non-metal or metalloid to those atoms.", "The remaining notes are on the crystal's structure and ground state.", "The gap in r²SCAN+rVV10 is typically 20 to 30% too narrow, by our tests."], "values": {"mean_charges_e": {"La": 2.08, "Y": 2.21, "O": -1.38, "Br": -0.76}, "mean_basin_volumes_Å3": {"La": 18.9, "Y": 14.1, "O": 12.7, "Br": 33.0}}, "structure": {"cell": {"a": 3.977, "c": 7.861}, "sites": [["La", "1a", 0, 0, 0], ["Y", "1b", 0.5, 0.5, 0.297], ["O", "2c", 0.5, 0, 0.1625], ["Br", "1a", 0, 0, 0.5016], ["Br", "1b", 0.5, 0.5, 0.8022]], "relaxed_in": "r²SCAN+rVV10", "starting_structure": "a calculated one from the Open Quantum Materials Database"}, "ground_state": {"method": "r²SCAN+rVV10", "program": "our DFT code", "energy_above_hull_meV_per_atom": 28, "magnetic_order": "none"}, "run_times": {"this_property": ["Our DFT code, r²SCAN+rVV10 single point with Bader charges (6 atoms, 294 k-points): 12 s on 4 vCPUs (Intel Xeon)."]}}